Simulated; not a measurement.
{"material": "AlN with Sc on 50% of the cation sites, as a (0001) film at +1% biaxial strain", "series": ["AlN with n Sc on cation sites, in a cell of 48 formula units, as a film at +1% strain: the number n changes", "AlN with 24 Sc on cation sites, in a cell of 48 formula units, as a film: the strain changes"], "method": "Plane-wave PAW DFT in our DFT code, with static nuclei, in a neutral periodic cell of 48 formula units, Al24Sc24N48. Structures were searched with the learned potential PET-MAD, which also proposed the steps, and relaxed on r²SCAN+rVV10's forces at the k-point (¼, ¼, ¼). Values in r²SCAN, PBEsol and LDA are each relaxed again in that functional, on its own lattice, and HSE06's are single points on the r²SCAN+rVV10 structures. Energies, gaps and charges are taken on four k-points that include Γ, after a search for lower electronic states, which also tries spin in the main method, and in the others if the gap is narrow. A gap is between the last filled and the first empty level there, a defect's included. The smooth cutoff is centred at 570 eV, or 510 eV in HSE06. The film is a bulk cell with no surfaces, whose plane is held at this strain from the same composition's stress-free wurtzite phase (positive is tensile). Its height is free. The cations are in one fixed quasi-random arrangement. Coordinations are Hoppe's effective ones, with their weighted bond lengths. The layered structure is the wurtzite's own cell, relaxed with each column's mean buckling held at zero, so it needn't be a minimum. Two cells' levels are lined up by the mean electrostatic potential at their N atoms. There is no vibrational, surface or interface energy.", "known_errors": ["The checks against measurements give mean differences, for r²SCAN+rVV10 unless another method is named. Our marks were set beforehand. A value's is in brackets, and changes between compositions or stresses have to be within 50% of their size, with 80% going the right way.", "The lattice constant a, against AlScN and GaScN films: 0.8% off on 13 values (mark 1%); the changes are 31% off; 9 of 9 go the right way. This met our marks.", "The ratio c/a, against AlScN, AlBN, GaScN and ZnMgO films: 0.9% off on 20 values (mark 1.5%); the changes are 33% off; 12 of 12 go the right way. This met our marks.", "The HSE06 gap, against AlScN, AlBN, AlYN and ZnMgO films: 12% off on 13 values (mark 10%); the changes are 39% off; 7 of 8 go the right way. This missed our marks.", "The dopant's share past which rock salt is lower than wurtzite, against where it first appears in films: 33% off on 4 values (mark 25%). This missed our marks. It's 49% against 35 to 40% in AlScN, 37% against 58% in ZnMgO, and 19% against 30% in AlCrN.", "Other dopants weren't checked, nor the effects of vacancies or strain.", "VASP's r²SCAN+rVV10 differs by 1% on 7 energies (of 339 meV per formula unit on average).", "In undoped crystals, on 33 energies (of 350 meV per formula unit on average), the differences from the RPA are 3% for r²SCAN+rVV10, 5% for r²SCAN, 9% for PBEsol, 6% for LDA and 4% for HSE06.", "A doped cell's stress-free phases are searched twice, the second time harder. So a lower form may remain.", "Another quasi-random arrangement of the dopants changed 36 energies between phases by 5% on average, and 27 meV per formula unit at most."], "doubts": ["Some of these results are doubtful; see the notes after them."], "energy_over_the_wurtzite_phase_meV_per_formula_unit": {"layered hexagonal (held flat)": {"r²SCAN+rVV10": 40.9, "r²SCAN": 59.9, "HSE06": 41.2, "methods_agree_on_the_sign": "yes among these, but the wurtzite phase isn't kept in PBEsol and LDA"}}, "lowest_of_these": {"r²SCAN+rVV10": "wurtzite", "r²SCAN": "wurtzite", "HSE06": "wurtzite"}, "changes": {"from": "AlN with Sc on 50% of the cation sites, as a (0001) film at 0% biaxial strain", "the layered hexagonal (held flat) phase's energy over the wurtzite phase's, in meV per formula unit": {"r²SCAN+rVV10": -36.0, "r²SCAN": -40.7, "HSE06": -35.9, "methods_agree_on_the_sign": "yes among these, but the wurtzite phase isn't kept in PBEsol and LDA", "note": "The other case's record lists a doubt on this."}, "the wurtzite phase's gap, in eV": {"r²SCAN+rVV10": -0.48, "r²SCAN": -0.47, "HSE06": -0.5, "methods_agree_on_the_sign": "yes among these, but the wurtzite phase isn't kept in PBEsol and LDA", "note": "The other case's record lists a doubt on this."}, "the wurtzite phase's last filled and first empty levels, in eV": {"HSE06": [0.29, -0.2]}}, "phases": {"wurtzite": {"search": "PET-MAD relaxed 17 starts, of which 17 kept this phase, and r²SCAN+rVV10 refined 1.", "r²SCAN+rVV10": {"a_A": 3.418, "c_A": 4.706, "c_over_a": 1.377, "mean_u": 0.4336, "least_and_most_buckling_of_a_column_A": [0.11, 0.46], "volume_per_cation_site_A3": 23.81, "by_element": {"Al": {"coordination": 3.9, "bond_A": 1.92, "bader_charge_e": 2.49}, "Sc": {"coordination": 4.3, "bond_A": 2.113, "bader_charge_e": 1.89}, "N": {"coordination": 3.9, "bond_A": 1.996, "bader_charge_e": -2.19}}, "mean_stress_in_the_plane_GPa": 1.3}, "r²SCAN": {"a_A": 3.41, "c_A": 4.774}, "gap_eV": {"r²SCAN+rVV10": 2.3, "r²SCAN": 2.57, "HSE06": 3.1}}, "layered hexagonal (held flat)": {"r²SCAN+rVV10": {"a_A": 3.418, "c_A": 4.422, "c_over_a": 1.293, "mean_u": 0.5, "least_and_most_buckling_of_a_column_A": [0.0, 0.0], "volume_per_cation_site_A3": 22.37, "by_element": {"Al": {"coordination": 4.1, "bond_A": 1.941, "bader_charge_e": 2.51}, "Sc": {"coordination": 4.7, "bond_A": 2.099, "bader_charge_e": 1.87}, "N": {"coordination": 4.3, "bond_A": 2.011, "bader_charge_e": -2.19}}, "mean_stress_in_the_plane_GPa": -9.8}, "r²SCAN": {"a_A": 3.41, "c_A": 4.446}, "gap_eV": {"r²SCAN+rVV10": 1.31, "r²SCAN": 1.32, "HSE06": 2.07}, "last_filled_and_first_empty_levels'_shifts_from_the_wurtzite_phase_eV": {"HSE06": [0.67, -0.36]}}}, "r²SCAN+rVV10_structure_of_the_wurtzite_phase": {"cell_A": [[10.255, 0.0, 0.0], [0.0, 11.842, 0.0], [0.0, 0.0, 9.412]], "fractional_positions": {"Al": "0.9946 0.0052 0.0060; 0.1650 0.2422 0.0053; 0.9970 0.0124 0.5056; 0.1499 0.2547 0.5083; 0.9940 0.1746 0.7615; 0.1547 0.4094 0.7609; 0.9920 0.6641 0.2643; 0.9900 0.4915 0.5145; 0.9942 0.6589 0.7465; 0.3387 0.1769 0.2675; 0.5026 0.4113 0.2678; 0.5137 0.2499 0.5102; 0.5134 0.9219 0.2627; 0.5082 0.9211 0.7497; 0.8332 0.2510 0.0019; 0.6730 0.0068 0.5113; 0.8337 0.2500 0.5134; 0.6746 0.1682 0.7582; 0.8291 0.4129 0.7562; 0.6641 0.4925 0.0056; 0.8333 0.9114 0.2689; 0.6793 0.4986 0.5088; 0.8316 0.7382 0.5093; 0.6768 0.6598 0.7621", "Sc": "0.9972 0.1651 0.2427; 0.1581 0.4113 0.2380; 0.9905 0.4971 0.9862; 0.1574 0.7529 0.9949; 0.1610 0.9240 0.2432; 0.1525 0.7505 0.4909; 0.1632 0.9255 0.7418; 0.3389 0.0093 0.9987; 0.5008 0.2542 0.9907; 0.3416 0.0060 0.4872; 0.3296 0.1740 0.7312; 0.5090 0.4194 0.7324; 0.3341 0.4917 0.9904; 0.5041 0.7519 0.9871; 0.3339 0.6663 0.2458; 0.3241 0.4879 0.4906; 0.5144 0.7511 0.4981; 0.3288 0.6655 0.7367; 0.6788 0.9987 0.9911; 0.6661 0.1633 0.2459; 0.8279 0.4171 0.2488; 0.8407 0.7530 0.9933; 0.6713 0.6637 0.2384; 0.8394 0.9172 0.7292", "N": "0.9805 0.9944 0.2107; 0.1790 0.2365 0.2078; 0.9927 0.1709 0.4639; 0.1416 0.4100 0.4615; 0.0000 0.0229 0.7058; 0.1441 0.2570 0.7088; 0.9974 0.1684 0.9680; 0.1593 0.3993 0.9698; 0.9922 0.5131 0.2061; 0.1513 0.7465 0.2339; 0.9834 0.6511 0.4699; 0.1543 0.9295 0.4724; 0.9949 0.4934 0.7224; 0.1493 0.7483 0.7197; 0.9995 0.6637 0.9463; 0.1577 0.9309 0.9798; 0.3543 0.0130 0.2356; 0.4919 0.2562 0.2203; 0.3330 0.1891 0.4770; 0.5187 0.4113 0.4769; 0.3468 0.9964 0.7152; 0.5182 0.2449 0.7159; 0.3229 0.1769 0.9509; 0.5105 0.4228 0.9515; 0.3421 0.4890 0.2347; 0.5016 0.7641 0.2250; 0.3332 0.6657 0.4826; 0.5220 0.9252 0.4670; 0.3144 0.4880 0.7236; 0.5195 0.7519 0.7281; 0.3298 0.6658 0.9746; 0.5049 0.9209 0.9515; 0.6759 0.9863 0.2170; 0.8315 0.2513 0.2020; 0.6736 0.1669 0.4705; 0.8326 0.4103 0.4733; 0.6638 0.0092 0.7164; 0.8326 0.2515 0.7169; 0.6790 0.1711 0.9644; 0.8168 0.4074 0.9609; 0.6499 0.4902 0.2079; 0.8464 0.7560 0.2199; 0.6808 0.6552 0.4611; 0.8361 0.9155 0.4775; 0.6848 0.5063 0.7091; 0.8332 0.7358 0.7138; 0.6736 0.6513 0.9704; 0.8519 0.9218 0.9474"}}, "notes_on_the_results": {"doubts": ["In PBEsol the stress-free wurtzite phase wasn't kept, so it has no film.", "In LDA the stress-free wurtzite phase wasn't kept, so it has no film."]}, "run_times": ["one phase's search with PET-MAD, and its r²SCAN+rVV10 relaxations in our DFT code (96 atoms): 191 s on 4 vCPUs (AMD EPYC).", "one phase's search with PET-MAD, and its r²SCAN+rVV10 relaxations in our DFT code (96 atoms): 192 s on 8 vCPUs (AMD EPYC).", "one phase's r²SCAN+rVV10 relaxations in our DFT code as a clamped film, with starts and steps from PET-MAD (96 atoms): 202 s on 4 vCPUs (AMD EPYC).", "one route's r²SCAN+rVV10 relaxations and elastic bands in our DFT code, with starts and steps from PET-MAD (96 atoms): 757 s on 8 vCPUs (AMD EPYC).", "r²SCAN+rVV10 single points in our DFT code, with a search for lower electronic states and Bader charges (96 atoms): 292 s on 16 vCPUs (AMD EPYC).", "the phases, bands and saddle relaxed again in r²SCAN, in our DFT code, with steps from PET-MAD (96 atoms): 480 s on 8 vCPUs (AMD EPYC).", "r²SCAN single points in our DFT code, with a search for lower electronic states (96 atoms): 132 s on 16 vCPUs (AMD EPYC).", "the phases, bands and saddle relaxed again in PBEsol, in our DFT code, with steps from PET-MAD (96 atoms): 105 s on 8 vCPUs (AMD EPYC).", "the phases, bands and saddle relaxed again in LDA, in our DFT code, with steps from PET-MAD (96 atoms): 81 s on 8 vCPUs (AMD EPYC).", "HSE06 single points in our DFT code, with a search for lower electronic states (96 atoms): 66 s on one H100."]}